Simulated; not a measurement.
{"formula": "Pd12Ag3Au", "space_group": "P4/mmm", "property": "relaxed structure and formation energy", "method": {"name": "r²SCAN", "program": "dft", "known_error": "On alloys and other crystals with few anions or none in our tests, it missed measured formation enthalpies by 0.05 eV per atom and volumes by 1.5% on average. Its competing phases and elements may have used any of our builds. Put on one zero, their energies agreed within 0.13 meV per atom in nine of ten, but about one magnetic run in fifty ended in another state."}, "notes": ["A learned potential took the relaxation's first steps, and DFT finished it. No distortion of lower symmetry was looked for, except any that an order of spins or orbitals brings, so the crystal may be unstable against one.", "The values with spin–orbit coupling rest on a further run, with no atom moved and the spins started along c. All the others leave it out.", "The hull is built from a list of measured and predicted phases of these elements, in the same method. Most of those were relaxed by a learned potential and then loosely by DFT, which in a few left the potential's cell as it was.", "In our tests the cohesive energies of 22 transition metals missed by 0.4 eV per atom on average, and a compound carries its elements' errors in proportion.", "The states at the Fermi level are averaged over about 0.1 eV.", "A label such as Pd1 counts that element's sites, in the structure's order.", "The formation energy is relative to fcc Pd (ferromagnetic in r²SCAN, unlike the real metal; the moments lower that metal by about 10 meV per Pd atom), fcc Ag and fcc Au.", "Our list of phases has no other structure of this formula, so none was compared.", "r²SCAN can give a metal moments that are too large, or that the real one lacks, and can choose the wrong order."], "values": {"formation_energy_eV_per_atom": -0.035, "energy_above_hull_meV_per_atom": 10, "cohesive_energy_eV_per_atom": 3.86, "band_gap_eV": 0.0, "states_at_fermi_level_per_eV_per_atom": 1.0, "unenhanced_sommerfeld_coefficient_mJ_per_K2_per_mol_of_atoms": 2.35, "density_g_per_cm3": 12.05, "volume_Å3_per_atom": 15.48, "magnetic_order": "ferromagnetic", "kind_of_order_is_decided_in_this_method": true, "net_moment_μB_per_formula_unit": 2.5, "formation_energy_with_spin_orbit_eV_per_atom": -0.037, "band_gap_with_spin_orbit_eV": 0.0, "dimensions_of_bonding": 3, "is_polar": false, "nearest_neighbours_Å": {"Pd–Ag": 2.79, "Pd–Pd": 2.79, "Pd–Au": 2.8}, "neighbours": {"Pd1, Pd3 and Pd4": "8 Pd at 2.79 to 2.80 Å and 4 Ag at 2.79 to 2.80 Å [cuboctahedron]", "Pd2": "4 Au at 2.80 Å and 8 Pd at 2.80 Å [cuboctahedron]", "Pd5": "8 Pd at 2.80 Å, 2 Ag at 2.80 Å and 2 Au at 2.80 Å [cuboctahedron]", "Ag1 and Ag2": "12 Pd at 2.79 to 2.80 Å [cuboctahedron]", "Au": "12 Pd at 2.80 Å [cuboctahedron]"}, "shortest_distances_of_other_pairs_Å": {"Ag–Ag": 3.95, "Au–Au": 3.96, "Ag–Au": 3.96}, "lowest_mixture_of_other_formulas": [{"formula": "Pd", "share_of_atoms": 0.5}, {"formula": "PdAg", "space_group": "R-3m", "share_of_atoms": 0.25, "formation_energy_eV_per_atom": -0.076, "structure_is_from": "the Materials Project"}, {"formula": "Pd2AgAu", "space_group": "Imma", "share_of_atoms": 0.25, "formation_energy_eV_per_atom": -0.104, "structure_is_by_analogy": true}], "energy_above_that_mixture_meV_per_atom": 10}, "structure": {"cell": {"a": 3.956, "c": 15.824}, "sites": [["Pd", "1a", 0, 0, 0], ["Pd", "1b", 0, 0, 0.5], ["Pd", "2g", 0, 0, 0.2495], ["Pd", "4i", 0, 0.5, 0.1248], ["Pd", "4i", 0, 0.5, 0.3744], ["Ag", "1c", 0.5, 0.5, 0], ["Ag", "2h", 0.5, 0.5, 0.2495], ["Au", "1d", 0.5, 0.5, 0.5]], "relaxed_in": "r²SCAN", "before_relaxation": {"source": "a calculated one from the Alexandria database", "space_group": "P4/mmm", "cell": {"a": 3.997, "c": 15.986}, "sites": [["Pd", "1a", 0, 0, 0], ["Pd", "1b", 0, 0, 0.5], ["Pd", "2g", 0, 0, 0.2495], ["Pd", "4i", 0, 0.5, 0.1248], ["Pd", "4i", 0, 0.5, 0.3745], ["Ag", "1c", 0.5, 0.5, 0], ["Ag", "2h", 0.5, 0.5, 0.2496], ["Au", "1d", 0.5, 0.5, 0.5]]}}, "notes_on_the_results": {"notes": ["The relaxed crystal is itself among the listed phases, one from Alexandria.", "Its states at the Fermi level have no value with spin–orbit coupling, since the ground state and the further runs with it and without it don't all have the same net moment, which may or may not be the coupling's doing."]}, "run_times": {"relaxation_and_ground_state": ["The learned potential PET-MAD, first guess at the structure, which DFT may not use (16 atoms): 11 s on 4 vCPUs (Intel Xeon).", "r²SCAN single point, 2 runs (16 atoms): 15 s (32 k-points, spin-polarised) and 17 s (243 k-points, light settings) on 4 vCPUs.", "r²SCAN single point, 12 runs (16 atoms, spin-polarised): from 12 s to 30 s (both of those: 243 k-points, light settings) on 16 vCPUs (AMD EPYC), summing to 4.0 min.", "r²SCAN relaxation, 3 runs (16 atoms, spin-polarised): from 23 s (196 k-points, 5 steps) to 59 s (864 k-points, 4 steps) on 16 vCPUs (AMD EPYC), summing to 1.8 min.", "r²SCAN single point with band energies (16 atoms, 864 k-points, bands at 111 k-points, spin-polarised): 56 s on 16 vCPUs (AMD EPYC).", "r²SCAN single point with density of states, 2 runs (16 atoms, 98 k-points, 784-point k-mesh for the density of states, spin-polarised): 28 to 48 s each on 16 vCPUs.", "r²SCAN+SOC single point with density of states (16 atoms, 98 k-points, 784-point k-mesh for the density of states): 1.8 min on 16 vCPUs (AMD EPYC).", "Together these used 2.7 vCPU-hours."]}}